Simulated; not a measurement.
{"defect": "a vacancy of O", "passivant": "H", "place": "1.5 Å into the amorphous SiO₂ from interface 1, amorphous HfO₂ under amorphous SiO₂", "stack": "amorphous HfO₂ on amorphous SiO₂", "series": ["the passivants of one O vacancy (at O44, a vacancy of O) in a stack of amorphous HfO₂ on amorphous SiO₂, by the passivant", "H at the O vacancy of amorphous SiO₂ in a stack of amorphous HfO₂ on amorphous SiO₂, by its depth at interface 1, amorphous HfO₂ under amorphous SiO₂"], "model": "The clean cell has 225 atoms and is 11.0 × 11.0 Å in the plane. It repeats 12 Å of amorphous HfO₂ and 12 Å of amorphous SiO₂, with no vacuum. The periodic stack has 12 Å of amorphous HfO₂ and 12 Å of amorphous SiO₂, with two abrupt interfaces and no hydrogen. Both glasses were melted and quenched together, with walls to keep their cations from mixing, on the learned potential NEP89, and then annealed on the learned potential PET-MAD, while a restraint kept the layers from polarising along the normal. This one was chosen from 12 that r²SCAN relaxed, by their energies, gaps, built-in fields and odd coordinations. r²SCAN aged it by keeping whichever of 441 local disturbances lowered it, and relaxed its atoms and its period at a fixed area. It is one model of many possible local structures.", "method": "Plane-wave PAW DFT in our DFT code, with waves that fade out about a cutoff of 510 eV and end at 561, the one k-point (¼, ¼, ¼) and 0.01 eV of Gaussian smearing. The meta-GGA r²SCAN and the screened hybrid HSE06 each relaxed all the atoms, at a fixed lattice. The learned potential PET-MAD, which knows no charge, relaxed 40 starts of the bare defect and 46 with the passivant, and proposed their forms. Rough neutral single points, and then the relaxed states' orbitals, suggested which charges could be stable with the Fermi level between about -0.8 and 6.7 eV on HSE06's scale below. No charge past ±4 was tried, nor past ±2 in a cell that differs from the clean one only by an O atom or an added H. r²SCAN relaxed the likeliest forms, and any that were built by rule, with the charge +2, +1 or 0 when bare and +3, +1, 0 or −1 with the passivant. In each charge that the bare defect or the passivated one held, it also relaxed any new form among the lowest two that another learned potential found from those forms and 32 or more distortions. For the bare and the passivated defect that search had two rounds, whose starts and forms are counted together, repeats included. The second had more and other distortions, and handed up to twice as many forms to r²SCAN. HSE06 relaxed the lowest of them, and further starts. Each charge's lowest state was then solved again with a free spin and a search for lower electronic states. A charge counts only if it stays at the defect, and its periodic images are removed by this study's own solution of Komsa and Pasquarello's model for layered dielectrics. The single points are only of the charges that HSE06 holds. So small a cell can't show a shallow level. A layer's band edges are calculated apart, in the same functional on a k-mesh, and lined up by the potential at its inner atoms. They are the bulk material's, and lack a thin layer's confinement, though a monolayer's are those of the lone sheet. A crystal's have r²SCAN's shift from spin–orbit coupling, which nothing else has, and a glass's lie in the tails of its bands. No energy has vibrations or temperature.", "known_errors": "Against 10 measured activation energies of H₂'s reaction with dangling bonds and of the H's loss, with zero-point terms, HSE06 was 0.35 eV off on average (16% of their size). That missed our marks, but beat predicting no change between like cases. The others' mean misses were: HISS 0.36 eV (17%), r²SCAN 0.39 eV (18%). At the Si and Ge of a channel, its barriers counted from H₂ in the gas were on average 0.33 eV too low (21%), and its energies to free an H atom 0.48 eV too high (18%). Some of the measured barriers count from H₂ dissolved in the oxide, which could move that first error by 0.1 eV (6%) either way. Those are all in Si, SiGe, SiC or SiO₂, and no other material's, passivant's or step's energy was checked. r²SCAN's anharmonic X–H stretches were on average 2.6% from 12 measured ones, some of them on free surfaces. That failed our check, as it did no better between like cases than predicting no change. Against 10 measured levels of dangling bonds at Si and SiC under SiO₂, HSE06 was 0.58 eV off on average (28% of the gap). That failed our check, as it did no better between like cases than predicting no change. On Si its +1/0 levels were on average 0.31 eV too low (28%), and its 0/−1 levels 0.13 eV too high (12%). On SiC those of a C adatom over a second-layer C, which may not be the measured centre, were 2.01 eV too high (62%). Against 46 measured levels of main-group defects in bulk crystals, placed in the middle of such stacks' channels, HSE06 gave a value for 43, and was 0.13 eV off on average (7% of the gap). That missed our marks, but beat predicting no change between like cases. Against 24 measured levels of transition metals placed likewise, HSE06 was 0.18 eV off on average (13% of the gap). That passed our check. Against 9 measured levels in insulators, which are less surely assigned, HSE06 gave a value for 7, and was 0.54 eV off on average (8% of the insulator's calculated gap), mostly too low. That missed our marks, but beat predicting no change between like cases. Against 36 measured valence offsets at insulators, HSE06 was 0.73 eV off on average (36% of their size), mostly too low. That missed our marks, but beat predicting no change between like cases. HSE06's isotropic hyperfine couplings were a median of 22% from 9 measured ones. That missed our marks, but beat predicting no change between like cases. This stack's HSE06 barrier for holes from amorphous HfO₂ into amorphous SiO₂, as a mean over its interfaces, is 0.37 eV (36%) under the median of 2 laboratories' measurements. A 4×4 k-mesh moved r²SCAN's formation energies of seven defects by up to 0.03 eV (about 1%) in a stack on Si that is 12 Å wide, and a Si vacancy's by 0.18 eV (about 5%) in one of 11 Å. The search for forms had one round unless the method says two, and it can miss a lower one, above all in a glass. After one round, a harder search put some charge over 0.1 eV lower in r²SCAN in 18 of 70 random defects, by 0.55 eV on average (19% of those formation energies) and up to 1.3. After two, a third round did so in 8 of 50 others, by 0.47 eV on average (23% of those formation energies) and up to 1.0. A state with fewer than two unpaired electrons had our DFT code's light search for lower electronic states, and its standard one lowered none of 180 such states. In 139 defects, VASP's r²SCAN levels on the same structures differed by 0.02 eV on average (0.8% of the first layer's HSE06 gap). In 73 cases drawn at random, a wider search from another seed found a passivated form over 0.1 eV lower in r²SCAN for 21, by up to 3.44 eV (74% of its binding energy). In 69 cases, VASP's r²SCAN binding energy on the same structures differed by 0.03 eV on average (0.5%).", "notes": ["In HSE06's charge +3 the passivant has left the vacancy's neighbours, and bonds only to O210. That charge's energies and levels are those of the open vacancy with the passivant beside it.", "In HSE06's charge −1 the passivated vacancy has moved or spread, by the test that the bare one has. Such a charge's energies and levels include that rearrangement.", "The lone interstitial: In HSE06's charge +1 it brings the new bond O174–H226. In HSE06's charge −1 it brings the new bonds Hf16–O42, Hf16–O225, Hf22–O102, Hf22–O216 and Si128–H226.", "Bare: The defect may have further levels in its own layer's wider gap, since a charge whose orbital lies in the bands of amorphous HfO₂ can't be kept on it here.", "With the passivant: In HSE06 these atoms have left their sites in the clean stack, by up to 1.9 Å: in charge −1, O162, O206 and O207. The energies and levels of such a charge include that rearrangement.", "With the passivant: The defect may have further levels in its own layer's wider gap, since a charge whose orbital lies in the bands of amorphous HfO₂ can't be kept on it here.", "With the passivant: In charge +3 it lies 0.0 Å into the amorphous SiO₂ from interface 1, amorphous HfO₂ under amorphous SiO₂.", "The interstitial H that some binding energies count from isn't at the named place in every charge. In HSE06 its charge +1 lies 5.7 Å into the amorphous SiO₂."], "conventions": "Edges, levels and orbitals count from each functional's own valence edge of amorphous HfO₂, where that layer comes nearest to the bare defect, though a lone interstitial inside that layer counts from the edge at its own place. A built-in field makes that edge vary with depth, which moves any energy that changes the charge. A binding energy is what it takes to remove the passivant, and a reaction energy is negative where passivation gives energy off. An energy at an edge or at mid-gap has the Fermi level there in amorphous HfO₂, and each defect in its lowest held charge. Atoms keep their numbers in the clean stack, added ones follow those, and z runs across the layers. Each near atom is at its periodic image nearest the defect, so a bond may cross the cell's edge. An IAO charge is an atom's charge in our DFT code's intrinsic atomic orbitals.", "band_edges_eV": {"HSE06": {"amorphous HfO₂": {"valence": 0.0, "conduction": 5.55}, "amorphous SiO₂": {"valence": -0.82, "conduction": 6.66}}, "HISS": {"amorphous HfO₂": {"valence": 0.0, "conduction": 6.36}, "amorphous SiO₂": {"valence": -0.92, "conduction": 7.62}}, "TASK": {"amorphous HfO₂": {"valence": 0.0, "conduction": 5.32}, "amorphous SiO₂": {"valence": -0.83, "conduction": 7.67}}, "r²SCAN": {"amorphous HfO₂": {"valence": 0.0, "conduction": 4.44}, "amorphous SiO₂": {"valence": -0.73, "conduction": 5.63}}}, "binding_energy_eV": {"against a free H atom": {"with both in charge +1": {"HSE06": 4.02, "HISS": 4.12, "r²SCAN": 4.06}, "with both in charge 0": {"HSE06": 2.17, "HISS": 2.25, "r²SCAN": 2.34}, "at the valence edge": {"HSE06": 4.64, "HISS": 5.19, "r²SCAN": 3.92}, "at mid-gap": {"HSE06": 2.9, "HISS": 2.83, "r²SCAN": 3.22}}, "against interstitial H, as found at one place 4.0 Å into the amorphous SiO₂": {"at mid-gap, where HSE06 gives that the charge +1": {"HSE06": 1.21, "r²SCAN": 1.74}}}, "reaction_energy_at_mid-gap_eV": {"exchanging atoms with H₂ molecules": {"HSE06": -0.64, "HISS": -0.56, "r²SCAN": -0.89}}, "effect on the gap of amorphous HfO₂": {"bare, it has a deep level in the gap; with the passivant, it has a deep level in the gap, but in charge +3 the passivant has left the vacancy": ["HSE06", "HISS", "TASK", "r²SCAN"]}, "lowest_held_charges_as_the_Fermi_level_rises_through_that_gap": {"bare": {"HSE06": ["+2", "0"], "HISS": ["+2", "0"], "TASK": ["+2", "0"], "r²SCAN": ["+2", "0"]}, "passivated": {"HSE06": ["+3", "+1", "−1"], "HISS": ["+3", "+1", "−1"], "TASK": ["+3", "+1", "−1"], "r²SCAN": ["+3", "+1", "−1"]}}, "charge_transition_levels_eV": {"bare": {"+2/+1, which are never the lowest together in HSE06": {"HSE06": 3.89, "HISS": 4.47, "TASK": 3.33, "r²SCAN": 3.06}, "+2/0": {"HSE06": 3.43, "HISS": 4.02, "TASK": 2.91, "r²SCAN": 2.64}, "+1/0, which are never the lowest together in HSE06": {"HSE06": 2.96, "HISS": 3.58, "TASK": 2.49, "r²SCAN": 2.23}}, "passivated": {"+3/+1": {"HSE06": 2.26, "HISS": 2.77, "TASK": 1.59, "r²SCAN": 1.46}, "+1/0, which are never the lowest together in HSE06": {"HSE06": 4.81, "HISS": 5.44, "TASK": 4.39, "r²SCAN": 3.94}, "+1/−1": {"HSE06": 4.08, "HISS": 4.76, "TASK": 3.78, "r²SCAN": 3.29}, "0/−1, which are never the lowest together in HSE06": {"HSE06": 3.36, "HISS": 4.08, "TASK": 3.17, "r²SCAN": 2.64}}}, "agreement_of_the_functionals": {"spread_of_the_binding_energy_at_mid-gap": "0.39 eV, or 13% of HSE06's binding energy", "all_give_the_reaction_with_the_elements_one_sign": true}, "bare_at_mid-gap_in_HSE06": [{"charge": "+2", "net_spin_moment_mu_B": 0, "atoms": [{"atom": "Si154", "bonds_angstrom": {"O197": 1.585, "O206": 1.601, "O162": 1.624, "O72": 1.721}, "bond_angles_degrees": [97.1, 107.3, 108.4, 110.4, 113.9, 119.6], "iao_charge": 1.79, "iao_charge_in_the_clean_stack": 1.79}, {"atom": "Hf36", "bonds_angstrom": {"O210": 1.915, "O207": 1.956, "O114": 2.051, "O177": 2.087, "O162": 2.205}, "iao_charge": 1.59, "iao_charge_in_the_clean_stack": 1.56}, {"atom": "Hf10", "bonds_angstrom": {"O179": 1.976, "O91": 2.045, "O215": 2.046, "O177": 2.065, "O195": 2.21}, "iao_charge": 1.67, "iao_charge_in_the_clean_stack": 1.6}, {"atom": "O220", "bonds_angstrom": {"Hf17": 2.022, "Hf8": 2.068, "Hf25": 2.127}, "bond_angles_degrees": [104.6, 111.9, 123.7], "iao_charge": -0.77, "iao_charge_in_the_clean_stack": -0.79}, {"atom": "Hf40", "bonds_angstrom": {"O50": 1.941, "O46": 1.973, "O222": 2.054, "O198": 2.137, "O114": 2.204}, "iao_charge": 1.68, "iao_charge_in_the_clean_stack": 1.68}, {"atom": "O207", "bonds_angstrom": {"Si136": 1.624, "Hf36": 1.956}, "bond_angles_degrees": [153.9], "iao_charge": -0.84, "iao_charge_in_the_clean_stack": -0.89}], "distances_across_the_defect_angstrom": {"Si154–Hf36": 3.47}, "new_bonds_angstrom": {"O72–Si154": 1.72}, "broken_bonds_angstrom": {"Hf10–O220": 3.0, "Hf40–O207": 3.4}, "largest_move_of_a_host_atom_angstrom": {"within 5 Å": 1.36, "beyond": 0.6}, "included_correction_for_periodic_images_eV": 0.26}], "passivated_in_HSE06": [{"charge": "+3", "net_spin_moment_mu_B": 0, "atoms": [{"atom": "H226", "bonds_angstrom": {"O210": 0.965}, "iao_charge": 0.42}, {"atom": "Hf10", "bonds_angstrom": {"O179": 1.966, "O91": 2.027, "O215": 2.066, "O177": 2.074, "O195": 2.177}, "iao_charge": 1.67, "iao_charge_in_the_clean_stack": 1.6}, {"atom": "O220", "bonds_angstrom": {"Hf17": 2.032, "Hf8": 2.068, "Hf25": 2.121}, "bond_angles_degrees": [104.9, 111.5, 122.5], "iao_charge": -0.77, "iao_charge_in_the_clean_stack": -0.79}, {"atom": "Hf28", "bonds_angstrom": {"O75": 2.004, "O115": 2.027, "O216": 2.051, "O183": 2.052, "O92": 2.116, "O212": 2.371}, "iao_charge": 1.6, "iao_charge_in_the_clean_stack": 1.59}, {"atom": "O89", "bonds_angstrom": {"Hf26": 1.985, "Hf2": 2.205, "Hf31": 2.287}, "bond_angles_degrees": [87.3, 109.5, 145.5], "iao_charge": -0.78, "iao_charge_in_the_clean_stack": -0.8}, {"atom": "Hf40", "bonds_angstrom": {"O50": 1.94, "O46": 1.955, "O222": 2.065, "O198": 2.142, "O114": 2.209}, "iao_charge": 1.67, "iao_charge_in_the_clean_stack": 1.68}, {"atom": "O207", "bonds_angstrom": {"Si136": 1.644, "Hf36": 1.912}, "bond_angles_degrees": [145.6], "iao_charge": -0.8, "iao_charge_in_the_clean_stack": -0.89}], "new_bonds_angstrom": {"O72–Si154": 1.71, "O210–H226": 0.96}, "broken_bonds_angstrom": {"Hf10–O220": 3.01, "Hf28–O89": 2.85, "Hf40–O207": 3.18}, "largest_move_of_a_host_atom_angstrom": {"within 5 Å": 1.36, "beyond": 0.29}, "included_correction_for_periodic_images_eV": 0.64}, {"charge": "+1", "net_spin_moment_mu_B": 0, "atoms": [{"atom": "H226", "bonds_angstrom": {"Si154": 1.495, "Hf36": 2.263}, "bond_angles_degrees": [97.0], "iao_charge": -0.18}, {"atom": "Hf40", "bonds_angstrom": {"O50": 1.952, "O46": 1.973, "O222": 2.024, "O198": 2.154, "O114": 2.248}, "iao_charge": 1.68, "iao_charge_in_the_clean_stack": 1.68}, {"atom": "O207", "bonds_angstrom": {"Si136": 1.629, "Hf36": 2.014}, "bond_angles_degrees": [137.5], "iao_charge": -0.88, "iao_charge_in_the_clean_stack": -0.89}], "new_bonds_angstrom": {"Hf36–H226": 2.26, "Si154–H226": 1.5}, "broken_bonds_angstrom": {"Hf40–O207": 3.0}, "largest_move_of_a_host_atom_angstrom": {"within 5 Å": 0.51, "beyond": 0.53}, "included_correction_for_periodic_images_eV": 0.07, "near_atoms_angstrom": {"H226": [0.0, -0.13, 0.01], "Si154": [1.46, -0.45, 0.0], "Hf36": [-0.07, 0.91, -2.0], "O207": [0.32, 2.23, -0.53], "O162": [1.94, 0.09, -1.46], "O206": [1.51, -2.02, 0.12], "O197": [2.27, 0.3, 1.14], "O210": [-0.71, -0.84, -2.45], "Si136": [-0.35, 2.68, 0.89], "O173": [0.18, 1.99, 2.24], "O88": [-1.93, 2.26, 0.81], "O110": [-0.14, -0.5, 3.08], "Si144": [0.46, 0.98, 3.46], "O177": [-1.54, 1.93, -2.95], "O179": [-3.57, 0.62, -1.33], "O200": [-2.25, -1.98, 2.43], "Si151": [2.94, 0.1, 2.6], "O114": [1.02, 1.81, -3.49], "Hf40": [2.3, 3.35, -2.48], "O222": [3.6, 1.84, -2.82], "O46": [2.97, 4.06, -0.76], "O198": [0.7, 4.48, -3.38], "O50": [3.49, 4.0, -3.89]}}, {"charge": "0", "net_spin_moment_mu_B": 1, "atoms": [{"atom": "H226", "bonds_angstrom": {"Si154": 1.492, "Hf36": 2.314}, "bond_angles_degrees": [96.3], "iao_charge": -0.18}, {"atom": "Hf36", "bonds_angstrom": {"O210": 1.931, "O177": 2.037, "O114": 2.157, "O207": 2.169, "O162": 2.219, "H226": 2.314}, "iao_charge": 1.28, "iao_charge_in_the_clean_stack": 1.56}], "new_bonds_angstrom": {"Hf36–H226": 2.31, "Si154–H226": 1.49}, "largest_move_of_a_host_atom_angstrom": {"within 5 Å": 0.43, "beyond": 0.13}, "hirshfeld_spins": {"Hf36": 0.43, "Hf3": 0.24}, "hyperfine_couplings_MHz": [{"atom": "Hf36", "isotope": "Hf-177", "isotropic": 367.0, "principal_values": [354.1, 362.6, 384.4]}, {"atom": "Hf3", "isotope": "Hf-177", "isotropic": 53.3, "principal_values": [41.7, 50.5, 67.8]}, {"atom": "O114", "isotope": "O-17", "isotropic": -19.9, "principal_values": [-34.5, -12.7, -12.5]}, {"atom": "O79", "isotope": "O-17", "isotropic": -20.7, "principal_values": [-31.1, -15.6, -15.2]}], "localised_orbitals": [{"eV": 3.6, "spin": "up", "filling": 1.0, "share_on_the_near_atoms": 0.51, "largest_shares": {"Hf36": 0.36, "Hf3": 0.18, "O114": 0.1, "O79": 0.08}}], "included_correction_for_periodic_images_eV": 0.0}, {"charge": "−1", "net_spin_moment_mu_B": 0, "atoms": [{"atom": "H226", "bonds_angstrom": {"Si154": 1.473}, "iao_charge": -0.13}, {"atom": "Hf24", "bonds_angstrom": {"O72": 1.957, "O222": 2.048, "O206": 2.115, "O80": 2.118, "O162": 2.151, "O191": 2.194}, "iao_charge": 1.62, "iao_charge_in_the_clean_stack": 1.61}, {"atom": "O195", "bonds_angstrom": {"Hf10": 2.067, "Hf20": 2.067, "Hf33": 2.075}, "bond_angles_degrees": [105.1, 107.4, 112.2], "iao_charge": -0.76, "iao_charge_in_the_clean_stack": -0.82}, {"atom": "Hf40", "bonds_angstrom": {"O162": 1.997, "O46": 2.009, "O50": 2.042, "O222": 2.084, "O198": 2.236, "O114": 2.365}, "iao_charge": 1.62, "iao_charge_in_the_clean_stack": 1.68}, {"atom": "O207", "bonds_angstrom": {"Si136": 1.583, "Hf36": 1.929}, "bond_angles_degrees": [157.6], "iao_charge": -0.83, "iao_charge_in_the_clean_stack": -0.89}, {"atom": "Si129", "bonds_angstrom": {"O51": 1.63, "O116": 1.633, "O164": 1.644, "Si154": 2.319}, "bond_angles_degrees": [103.1, 104.1, 106.5, 110.4, 114.4, 117.7], "iao_charge": 1.39, "iao_charge_in_the_clean_stack": 1.83}, {"atom": "O206", "bonds_angstrom": {"Si154": 1.635, "Hf24": 2.115, "Hf36": 2.264}, "bond_angles_degrees": [97.6, 108.7, 135.5], "iao_charge": -0.85, "iao_charge_in_the_clean_stack": -0.92}, {"atom": "Si154", "bonds_angstrom": {"H226": 1.473, "O206": 1.635, "O197": 1.638, "Si129": 2.319}, "bond_angles_degrees": [105.2, 107.0, 109.5, 110.4, 111.3, 113.1], "iao_charge": 1.03, "iao_charge_in_the_clean_stack": 1.79}], "new_bonds_angstrom": {"Hf24–O206": 2.12, "Hf36–O206": 2.26, "Hf40–O162": 2.0, "Si129–Si154": 2.32, "Si154–H226": 1.47}, "broken_bonds_angstrom": {"Hf24–O195": 3.26, "Hf40–O207": 4.07, "Si129–O206": 3.27, "Si154–O162": 3.45}, "largest_move_of_a_host_atom_angstrom": {"within 5 Å": 1.87, "beyond": 0.85}, "localised_orbitals": [{"eV": 0.73, "spin": "both", "filling": 1.0, "share_on_the_near_atoms": 0.77, "largest_shares": {"Si129": 0.21, "Si154": 0.19, "H226": 0.15, "O206": 0.09}}], "included_correction_for_periodic_images_eV": -0.03}], "hydrogen's_vibrations_in_r²SCAN": {"charge": "+1", "harmonic_modes_of_its_H_with_all_other_atoms_held_per_cm": [906, 1083, 2103], "their_zero_point_energy_eV": {"H": 0.254, "D": 0.179}}, "higher_forms_with_the_passivant": {"charge +3": {"r²SCAN": [{"eV_higher": 0.1, "net_spin_moment_mu_B": 0, "new_bonds_angstrom": {"Hf14–O171": 2.64, "O72–Si154": 1.71, "O177–H226": 0.99}, "broken_bonds_angstrom": {"Hf10–O220": 3.16, "Hf28–O89": 2.89, "Hf40–O207": 3.48}}, {"eV_higher": 0.49, "net_spin_moment_mu_B": 0, "new_bonds_angstrom": {"O72–Si154": 1.69, "O207–H226": 1.0}, "broken_bonds_angstrom": {"Hf10–O220": 2.93, "Hf40–O207": 3.63}}, {"eV_higher": 0.84, "net_spin_moment_mu_B": 0, "new_bonds_angstrom": {"Hf24–O77": 2.37, "Hf24–O161": 2.32, "Hf24–H226": 2.26, "O72–Si154": 1.72, "O222–H226": 1.02}, "broken_bonds_angstrom": {"Hf10–O220": 2.91, "Hf28–O89": 2.9, "Hf40–O207": 3.34}}]}, "charge +1": {"r²SCAN": [{"eV_higher": 0.34, "net_spin_moment_mu_B": 0, "new_bonds_angstrom": {"Hf36–O88": 2.37, "Hf36–O179": 2.13, "Hf36–H226": 2.14, "Si154–H226": 1.5}, "broken_bonds_angstrom": {"Hf36–O114": 3.35, "Hf36–O162": 3.4}}, {"eV_higher": 1.62, "net_spin_moment_mu_B": 0, "new_bonds_angstrom": {"O210–H226": 0.98}}, {"eV_higher": 1.84, "net_spin_moment_mu_B": 0, "new_bonds_angstrom": {"O179–H226": 0.99}}, {"eV_higher": 1.96, "net_spin_moment_mu_B": 0, "new_bonds_angstrom": {"O110–Si154": 1.81, "Si154–H226": 1.45}, "broken_bonds_angstrom": {"Hf40–O207": 3.47, "Si154–O162": 3.27}}, {"eV_higher": 2.37, "net_spin_moment_mu_B": 0, "new_bonds_angstrom": {"O207–H226": 0.98}, "broken_bonds_angstrom": {"Hf40–O207": 3.11}}]}, "charge 0": {"r²SCAN": [{"eV_higher": 0.41, "net_spin_moment_mu_B": 1, "new_bonds_angstrom": {"Hf36–O88": 2.57, "Hf36–O179": 2.27, "Hf36–H226": 2.03, "Si154–H226": 1.54}, "broken_bonds_angstrom": {"Hf36–O114": 3.25, "Hf36–O162": 3.2}}, {"eV_higher": 1.25, "net_spin_moment_mu_B": 1, "new_bonds_angstrom": {"Hf36–H226": 1.86}}, {"eV_higher": 1.35, "net_spin_moment_mu_B": 1, "new_bonds_angstrom": {"Hf24–O206": 2.12, "Hf36–O206": 2.46, "Hf40–O162": 2.01, "Si154–O207": 1.72, "Si154–H226": 1.45}, "broken_bonds_angstrom": {"Hf24–O195": 3.29, "Si129–O206": 3.35, "Si154–O162": 2.95}}]}, "charge −1": {"r²SCAN": [{"eV_higher": 0.55, "net_spin_moment_mu_B": 0, "new_bonds_angstrom": {"Hf36–H226": 2.11, "Si154–H226": 1.5}, "broken_bonds_angstrom": {"Si136–O207": 2.74}}, {"eV_higher": 0.63, "net_spin_moment_mu_B": 0, "new_bonds_angstrom": {"Hf36–O173": 1.98, "Hf36–H226": 2.22, "Si136–Si144": 2.37, "Si154–H226": 1.46}, "broken_bonds_angstrom": {"Si136–O207": 3.13, "Si144–O173": 3.57}}, {"eV_higher": 0.91, "net_spin_moment_mu_B": 0, "new_bonds_angstrom": {"Hf36–H226": 2.0, "Si136–H226": 1.49}, "broken_bonds_angstrom": {"Si136–O207": 2.8}}, {"eV_higher": 1.21, "net_spin_moment_mu_B": 0, "new_bonds_angstrom": {"Hf36–H226": 2.4, "Si154–H226": 1.48}}]}}, "run_times": ["r²SCAN relaxation in our DFT code, 68 runs (224 to 226 atoms): 109 to 1,109 s each on 16 vCPUs (AMD EPYC, AMD EPYC 9755, Intel Xeon, Intel Xeon 6975P-C).", "search of the defect's forms with the learned potential PET-MAD, 6 runs (224 to 226 atoms): 146 to 348 s each on 16 vCPUs (AMD EPYC, Intel Xeon).", "r²SCAN single point with a search for lower states in our DFT code, 12 runs (224 to 226 atoms): 203 to 1,447 s each on 16 vCPUs (AMD EPYC, Intel Xeon, Intel Xeon 6975P-C, Intel Xeon Platinum 8488C).", "r²SCAN rough single points on the proposed forms in our DFT code, 10 runs (224 to 226 atoms): 42 to 337 s each on 16 vCPUs (AMD EPYC, Intel Xeon).", "relaxations with a learned potential, and not DFT, 19 runs (224 to 226 atoms): 6 to 17 s each on one shared H100.", "HSE06 relaxation in our DFT code, 10 runs (224 to 226 atoms): 633 to 2,121 s each on 16 vCPUs (AMD EPYC, AMD EPYC 9755, Intel Xeon, Intel Xeon 6975P-C, Intel Xeon Platinum 8259CL, Intel Xeon Platinum 8488C).", "HSE06 single point with a search for lower states in our DFT code (225 atoms): 48 s on one H200.", "HSE06 relaxation in our DFT code, 3 runs (224 to 226 atoms): 751 to 1,854 s each on 32 vCPUs (AMD EPYC, Intel Xeon).", "HSE06 single point with a search for lower states in our DFT code, 10 runs (224 to 226 atoms): 960 to 2,616 s each on 32 vCPUs (AMD EPYC, AMD EPYC 9755, Intel Xeon).", "HISS single point with a search for lower states in our DFT code, 7 runs (224 to 225 atoms): 911 to 1,464 s each on 32 vCPUs (AMD EPYC).", "HISS single point with a search for lower states in our DFT code (225 atoms): 75 s on one H200.", "TASK single point with a search for lower states in our DFT code, 8 runs (224 to 225 atoms): 191 to 451 s each on 16 vCPUs (AMD EPYC, Intel Xeon, Intel Xeon 6975P-C).", "r²SCAN displacements of hydrogen in our DFT code (225 atoms): 392 s on 16 vCPUs (Intel Xeon).", "r²SCAN relaxation in our DFT code (225 atoms): 15 s on one H100."]}